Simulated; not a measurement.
{"formula": "Ta2IrAl3", "space_group": "P6_3/mmc", "property": "relaxed structure and formation energy", "method": {"name": "r²SCAN", "program": "dft", "known_error": "On alloys and other crystals with few anions or none in our tests, it missed measured formation enthalpies by 0.05 eV per atom and volumes by 1.5% on average. Its competing phases and elements may have used any of our builds. Put on one zero, their energies agreed within 0.13 meV per atom in nine of ten, but about one magnetic run in fifty ended in another state."}, "notes": ["A learned potential took the relaxation's first steps, and DFT finished it. No distortion of lower symmetry was looked for, except any that an order of spins or orbitals brings, so the crystal may be unstable against one.", "The values with spin–orbit coupling rest on a further run, with no atom moved. All the others leave it out.", "The hull is built from a list of measured and predicted phases of these elements, in the same method. Most of those were relaxed by a learned potential and then loosely by DFT, which in a few left the potential's cell as it was.", "In our tests the cohesive energies of 22 transition metals missed by 0.4 eV per atom on average, and a compound carries its elements' errors in proportion.", "The states at the Fermi level are averaged over about 0.1 eV.", "The formation energy is relative to bcc Ta, fcc Ir and fcc Al.", "Our list of phases has no other structure of this formula, so none was compared."], "structure": {"cell": {"a": 5.129, "c": 8.034}, "sites": [["Ta", "4f", "1/3", "2/3", 0.0712], ["Ir", "2a", 0, 0, 0], ["Al", "6h", 0.8304, 0.6608, 0.25]], "relaxed_in": "r²SCAN", "before_relaxation": {"source": "a calculated one from the Open Quantum Materials Database", "space_group": "P6_3/mmc", "cell": {"a": 5.161, "c": 8.076}, "sites": [["Ta", "4f", "1/3", "2/3", 0.0722], ["Ir", "2a", 0, 0, 0], ["Al", "6h", 0.8301, 0.6602, 0.25]]}}, "values": {"formation_energy_eV_per_atom": -0.652, "energy_above_hull_meV_per_atom": 0, "cohesive_energy_eV_per_atom": 6.29, "band_gap_eV": 0.0, "states_at_fermi_level_per_eV_per_atom": 0.51, "unenhanced_sommerfeld_coefficient_mJ_per_K2_per_mol_of_atoms": 1.2, "density_g_per_cm3": 11.53, "volume_Å3_per_atom": 15.25, "magnetic_order": "none", "formation_energy_with_spin_orbit_eV_per_atom": -0.655, "band_gap_with_spin_orbit_eV": 0.0, "states_at_fermi_level_with_spin_orbit_per_eV_per_atom": 0.5, "dimensions_of_bonding": 3, "is_polar": false, "nearest_neighbours_Å": {"Ir–Al": 2.51, "Ta–Ta": 2.87}, "neighbours": {"Ta": "4 Ta (1 at 2.87 and 3 at 3.17 Å), 9 Al (6 at 2.94 and 3 at 2.96 Å) and 3 Ir at 3.02 Å", "Ir": "6 Al at 2.51 Å and 6 Ta at 3.02 Å [icosahedron]", "Al": "2 Ir at 2.51 Å, 4 Al (2 at 2.52 and 2 at 2.61 Å) and 6 Ta (4 at 2.94 and 2 at 2.96 Å) [icosahedron]"}, "lowest_mixture_of_other_formulas": [{"formula": "IrAl2", "space_group": "Cmcm", "share_of_atoms": 0.5, "formation_energy_eV_per_atom": -0.881, "structure_is_by_analogy": true}, {"formula": "Ta2Al", "space_group": "P4_2/mnm", "share_of_atoms": 0.5, "formation_energy_eV_per_atom": -0.302, "structure_is_from": "the Materials Project"}], "energy_above_that_mixture_meV_per_atom": -60}, "notes_on_the_results": {"notes": ["The relaxed crystal is itself among the listed phases, one built by analogy with a form of Nb₂IrAl₃.", "No lower state came from starting with parallel or opposed spins."]}, "run_times": {"relaxation_and_ground_state": ["The learned potential PET-MAD, first guess at the structure, which DFT may not use (12 atoms): 12 s on 4 vCPUs (AMD EPYC).", "r²SCAN single point, 10 runs (12 atoms): from 6 s (75 k-points, spin-polarised) to 19 s (245 k-points, spin-polarised, light settings) on 4 vCPUs (AMD EPYC), summing to 2.1 min.", "r²SCAN single point, 2 runs (24 atoms, 120 k-points, spin-polarised, light settings): 14 s each on 16 vCPUs (AMD EPYC).", "r²SCAN relaxation (12 atoms, 320 k-points, 5 steps): 5 s on 16 vCPUs (AMD EPYC).", "r²SCAN single point with band energies (12 atoms, 320 k-points, bands at 125 k-points): 8 s on 16 vCPUs (AMD EPYC).", "r²SCAN single point with density of states (12 atoms, 144 k-points, 1,152-point k-mesh for the density of states): 12 s on 4 vCPUs (AMD EPYC).", "r²SCAN+SOC single point with density of states (12 atoms, 144 k-points, 1,152-point k-mesh for the density of states): 28 s on 16 vCPUs (Intel Xeon).", "Together these used 29 vCPU-minutes."]}}